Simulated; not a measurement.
{"formula": "Sr2RhO4", "space_group": "I4_1/acd", "property": "vacancy", "of": {"defect": "Sr vacancy", "charge": 0}, "method": {"name": "r²SCAN supercell, relaxed in a fixed cell", "program": "dft", "known_error": "In 25 pure metals the vacancy's energy was 0.3 eV from the measured one on average and up to 1.1 eV off; no alloy or metallic compound was checked, and of magnetic compounds only two oxides, whose O vacancies were 0.3 and 0.9 eV too high."}, "notes": ["It is in a ferromagnetic supercell of 112 atoms that repeats every 10.9 Å.", "In the compound the chemical potential of Sr is at most its element's, and wherever it is lower, the vacancy costs less by as much.", "The remaining notes are on the crystal's structure and ground state.", "Without a U, r²SCAN can turn an insulating oxide or halide with moments into a metal.", "r²SCAN can give a metal moments that are too large, or that the real one lacks, and can choose the wrong order."], "caution": "The crystal's structure or ground state is in some doubt; see the notes after the results.", "structure": {"origin_choice": 2, "cell": {"a": 5.448, "c": 25.834}, "sites": [["Sr", "16d", 0, 0.25, 0.0508], ["Rh", "8a", 0, 0.25, 0.375], ["O", "16d", 0, 0.25, 0.2953], ["O", "16f", 0.2004, 0.4504, 0.125]], "relaxed_in": "r²SCAN", "starting_structure": "a calculated one from the Materials Project"}, "values": {"formation_energy_with_its_atom_put_in_its_element_eV": 7.24, "the_same_with_no_atom_moved_eV": 8.36, "element_as": "fcc Sr (space group Fm-3m, ferromagnetic in r²SCAN, unlike the real metal; the moments lower that metal by about 8 meV per Sr atom)", "change_of_net_moment_muB": 2.0}, "ground_state": {"method": "r²SCAN", "program": "dft", "energy_above_hull_meV_per_atom": 0, "magnetic_order": "ferromagnetic", "kind_of_order_is_decided_in_this_method": false}, "notes_on_the_results": {"notes": ["Relaxing moves the nearest atoms: 7 O by between 0.02 Å inwards and 0.18 Å outwards.", "A learned potential (PET-OMat) gave DFT its first guess, and found no other low minimum by pushing the atoms around this vacancy.", "The remaining notes are on the crystal's structure and ground state.", "The magnetic order is undecided, since the lowest states are too close to rank with confidence.", "The Rh ions lie on a symmetry axis and, by a rough count from the net moment, may have their d level partly filled. Uniform strains that split it led to no clearly lower state, but no run started from a Jahn–Teller distortion that alternates from ion to ion. So r²SCAN could have missed a gap that needs such a distortion, or an order of the orbitals or charges.", "The ground state leaves out spin–orbit coupling, which is strong on Rh, and can change or remove the moments, and with them the order and any gap."]}, "run_times": {"this_property": ["Choice of a supercell: 2 s on 16 vCPUs (Intel Xeon).", "The learned potential PET-OMat, relaxations of a supercell with a vacancy (111 atoms, 1 defect position): 78 s on 16 vCPUs (AMD EPYC).", "r²SCAN relaxation in a fixed cell, 2 runs (12 k-points, spin-polarised): 3.0 min (112 atoms, 5 steps) and 3.3 min (111 atoms, 6 steps) on 16 vCPUs (AMD EPYC).", "r²SCAN single point, 2 runs (spin-polarised): 47 s (28 atoms, 384 k-points) and 2.6 min (111 atoms, 12 k-points) on 16 vCPUs (AMD EPYC).", "r²SCAN single point (28 atoms, 48 k-points, spin-polarised): 32 s on 4 vCPUs (AMD EPYC).", "r²SCAN single point (111 atoms, 96 k-points, spin-polarised): 8.8 min on 32 vCPUs (AMD EPYC).", "Together these used 7.7 vCPU-hours.", "Its runs, timed or not, include those on the perfect crystal, but not any shared ones behind its element's energy."]}}